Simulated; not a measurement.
{"formula": "BaZnF4", "space_group": "Pnma", "property": "band gap", "method": {"name": "HSE06, without phonons or spin–orbit coupling, but for the values that name the coupling", "program": "dft"}, "notes": ["HSE06's band edges were sought on its k-mesh, at points where the ground state's bands lie at or near their edges, and where its own levels pointed to a narrower gap. So a place that symmetry doesn't fix is usually taken from those bands, and is only rough.", "Coordinates of k are in the reciprocal axes of the conventional cell."], "caution": "The crystal's structure or ground state is in some doubt; see the notes after the results.", "structure": {"cell": {"a": 5.763, "b": 4.24, "c": 14.493}, "sites": [["Ba", "4c", 0.2494, 0.25, 0.1029], ["Zn", "4c", 0.2823, 0.25, 0.8393], ["F", "4c", 0.0167, 0.25, 0.9267], ["F", "4c", 0.1054, 0.25, 0.7245], ["F", "4c", 0.2132, 0.25, 0.3306], ["F", "4c", 0.4928, 0.25, 0.9455]], "relaxed_in": "r²SCAN", "starting_structure": "a calculated one from the Open Quantum Materials Database"}, "values": {"band_gap_eV": 7.02, "gap_type": "indirect", "valence_top_at": "near k = (0, 0.48, 0)", "conduction_bottom_at": "Γ", "least_direct_gap_eV": 7.11, "least_direct_gap_at": "Γ", "band_gap_with_spin_orbit_eV": 7.01}, "ground_state": {"method": "r²SCAN", "program": "dft", "energy_above_hull_meV_per_atom": 8, "band_gap_eV": 5.34, "magnetic_order": "none"}, "notes_on_the_results": {"notes": ["The gap with spin–orbit coupling is HSE06's, less the 0.01 eV that the coupling takes from the gap in r²SCAN on this structure.", "The remaining notes are on the crystal's structure and ground state.", "The crystal's relaxation began in space group P2_1/c with 24 atoms in the primitive cell, and ended within 0.03 Å of the higher symmetry of space group Pnma.", "Another structure of this formula, a measured one (COD 2104455) in space group Cmc2_1, lies 6 meV per atom below the crystal."], "on_the_method": {"known_error": "In our tests on 19 halides to which it gave over 6 eV, HSE06 was 2 eV narrower than the measured gap on average."}}, "run_times": {"this_property": ["HSE06 single point with band energies (24 atoms, 18 k-points, bands at 5 k-points): 31 s on 16 vCPUs (Intel Xeon).", "r²SCAN+SOC single point with band energies (24 atoms, 24 k-points, with a search for the band edges over many further k-points): 32 s on 16 vCPUs (Intel Xeon).", "Together these used 17 vCPU-minutes.", "Of these, the runs added for a study of the band edges with spin–orbit coupling (methods run: r²SCAN+SOC) used 8.5 vCPU-minutes.", "A calculation may also rest on runs that weren't added for it."]}}